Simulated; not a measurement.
{"formula": "Ag2Cr2TiSe6", "space_group": "P-31m", "property": "band gap", "method": {"name": "HSE06, without phonons or spin–orbit coupling", "program": "dft", "known_error": "In our tests on 44 magnetic insulators of 3d metals, HSE06 missed the measured gap, mostly an edge of absorption, by 0.7 eV on average, and was usually too wide."}, "notes": ["Whether the gap is direct is judged in the zone of the magnetic cell, which is twice as large as the crystal's primitive cell and folds its bands.", "HSE06 can open a false gap in a magnetic chalcogenide, pnictide or intermetallic compound of V, Cr, Fe, Co or Ni that is really a metal, or make a real gap far too wide: in one of our tests three times the measured one.", "The remaining notes are on the crystal's structure and ground state.", "r²SCAN can choose the wrong magnetic order, or give one to a crystal that really has none."], "caution": "The crystal's structure or ground state is in some doubt; see the notes after the results.", "values": {"band_gap_eV": 0.97, "gap_type": "indirect", "least_direct_gap_eV": 1.16}, "structure": {"cell": {"a": 6.365, "c": 6.62}, "sites": [["Ag", "2c", "1/3", "2/3", 0], ["Cr", "2d", "1/3", "2/3", 0.5], ["Ti", "1b", 0, 0, 0.5], ["Se", "6k", 0.3323, 0, 0.2826]], "relaxed_in": "r²SCAN", "starting_structure": "a calculated one from the Alexandria database"}, "ground_state": {"method": "r²SCAN", "program": "dft", "energy_above_hull_meV_per_atom": 15, "band_gap_eV": 0.5, "magnetic_order": "antiferromagnetic"}, "notes_on_the_results": {"notes": ["The remaining notes are on the crystal's structure and ground state.", "The crystal's relaxation moved far from the starting structure.", "The crystal's relaxation began in space group C2/m with 11 atoms in the primitive cell, and ended within 0.03 Å of the higher symmetry of space group P-31m."]}, "run_times": {"this_property": ["HSE06 single point with band energies, 2 runs (22 atoms, 24 k-points, bands at 4 k-points, spin-polarised): 86 s to 2.4 min each on 32 vCPUs (AMD EPYC).", "PBEsol+U single point, 6 runs (22 atoms, 9 k-points, spin-polarised): 17 to 30 s each on 4 vCPUs (AMD EPYC), summing to 2.4 min.", "PBEsol+U search for the lowest filling of the orbitals (22 atoms, 9 k-points, spin-polarised, light settings): 15 s on 4 vCPUs (AMD EPYC).", "Together these used 2.2 vCPU-hours."]}}